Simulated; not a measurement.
{"material": "amorphous SiO₂/largely crystalline HfO₂ with an oxide layer of 75% Sr and 25% Tc", "family": "dipole layers between amorphous silica and largely crystalline hafnia", "design": {"dopant": "Tc", "codopant": "Sr", "share": 75}, "added_cations_1e14_per_cm2": {"Sr": 5.44, "Tc": 1.81}, "method": "Learned potentials made this structure. NEP89 quenched the two films, and PET-MAD relaxed them, and then, with every mass set to 25 u, melted the middle of the stack at 5000 K, held it at 3200 K for 4.5 ps, cooled it to 1400 K in 9 ps and then to 100 K, and relaxed it. r²SCAN at 500 eV (PAW, Γ point, dipole correction) then relaxed it for up to 12 steps, towards 0.12 eV/Å. Atoms tagged 0 stayed where the potentials put them, and those tagged 2 moved as one body. The undoped stacks' and crystalline oxides' values were calculated beforehand in the DFT code, with the same PAW files. A threshold shift is the vacuum step of a blank, which is the same stack with a layer of HfO₂, less this stack's. In trials with Tc alone, no chain of bonds joined the silica to the hafnia in 8 of 11 cells. The shift of such a cell is that of two separate faces with the oxide between them, and not of a bonded gate stack.", "check_against_measurements": "This method missed its check: for six elements, differences between mean shifts were 0.32 V off, where 0.25 was allowed and predicting no change gives 0.44. That supports a large change's direction, and not its size. The other quantities are unchecked. Measured with Sr alone, in other stacks: the most negative of five caps of unknown dose (Kirsch et al., Applied Physics Letters, 2008), whose shifts were 0.25 to 0.6 V in size (Sivasubramani et al., VLSI Symposium 2007). No measured shift was compared for Tc.", "limits": "There is no silicon channel, gate metal or fixed charge, and the layer was put at the interface by hand. The potentials have no explicit long-range electrostatics. PET-MAD's energies favour large dipoles more than r²SCAN's do, so it probably exaggerates differences between layers. The slab's free faces can set its gap. The melt's height is fixed by an assumed volume for each oxide, which the added thickness mostly repeats.", "note": "This is one small glass. Its step scatters from glass to glass by 0.6 to 1.2 V, depending on the layer, so only the mean of many is a prediction. A state's shares are as the DFT code divides it among the atoms, and another division would give other shares.", "zero_of_the_shifts": "The blank only adds HfO₂ to HfO₂, which should shift nothing, yet its vacuum step lies 0.26 ± 0.05 V from that of the stack with no layer, for an unknown cause. So the zero of these shifts is unsure by about that much, and those from the blank were mostly more negative than the measured ones.", "threshold_shift_of_all_cells_V": {"mean": -0.883, "standard_error": 0.09, "cells": 110, "mean_from_the_stack_with_no_layer": -0.602}, "r2SCAN": {"vacuum_step_hafnia_less_silica_eV": -0.588, "slab_gap_eV": 1.334, "highest_filled_state_shares": {"Si": 0.0, "O": 0.94, "Hf": 0.03, "Sr": 0.02, "Tc": 0.01}, "lowest_empty_state_shares": {"Si": 0.0, "O": 0.46, "Hf": 0.02, "Sr": 0.02, "Tc": 0.51}, "threshold_shift_V": -1.195, "largest_force_left_eV_per_angstrom": 0.083, "dopants": {"Sr": {"effective_coordination_number": 5.05, "oxygen_bond_angstrom": 2.498, "share_of_its_oxygens_on_Si": 0.43, "share_of_its_oxygens_on_Hf": 0.35}, "Tc": {"effective_coordination_number": 4.36, "oxygen_bond_angstrom": 1.754, "share_of_its_oxygens_on_Si": 0.0, "share_of_its_oxygens_on_Hf": 0.44}}, "Si_O_Si_bridges": 45, "oxygens_on_one_Si": 6, "O_O_bonds": 0}, "structure_from_the_learned_potentials": {"cell_angstrom": [10.5, 10.5, 30.0], "elements": "Si Si Si O O Si O Si O O O O O Si O Si O Si O O O Si O O Si O O O O O Si Si Si O Si Si O Si O O O O Si O Si O O O O O Si Si O O O Si Si O O O Si O O Si O O O O O O O O O O Hf O Hf Hf Hf O O Hf O O O O O O Hf Hf O Hf Hf O O Hf Hf O O Hf Hf Hf O O O Hf O Hf O Hf Hf O O O O O Hf O O Hf O O O O O O O O O O Hf O O O O O Hf O O Hf O O O Hf Sr O O Tc O O O O Sr O Sr Sr O Tc Sr O Sr O O O O", "tags": "011111111000010101011101111100100011001111100111110000000001000010010111211122221121122112212122121221212111221211121122111121211211222121222221111111111111111111111", "positions_angstrom": [[6.223, 4.49, 6.558], [6.2, 4.243, 9.648], [8.457, 2.786, 10.742], [3.631, 2.804, 12.341], [8.591, 8.102, 12.719], [0.964, 5.648, 10.904], [0.817, 5.066, 9.403], [9.785, 6.939, 13.029], [10.081, 6.016, 11.704], [4.187, 0.811, 5.907], [7.568, 8.087, 6.009], [6.368, 3.982, 8.086], [7.666, 4.291, 5.81], [4.487, 7.056, 12.386], [9.73, 7.758, 7.49], [4.812, 2.118, 11.503], [4.166, 2.169, 8.102], [7.302, 2.056, 13.491], [9.373, 4.705, 7.744], [8.426, 2.467, 12.331], [1.796, 10.033, 14.109], [1.906, 8.883, 13.049], [4.89, 8.663, 6.362], [0.648, 7.79, 13.403], [8.372, 8.387, 11.108], [5.531, 5.688, 9.695], [7.55, 7.133, 10.546], [7.335, 9.698, 10.932], [3.679, 10.112, 8.201], [10.27, 10.38, 7.218], [7.416, 0.045, 9.445], [9.988, 9.17, 8.232], [6.169, 7.696, 6.818], [6.127, 0.39, 8.383], [6.065, 7.176, 9.885], [3.037, 4.285, 12.785], [9.416, 6.224, 5.461], [9.2, 7.764, 5.955], [9.88, 3.111, 10.074], [4.08, 5.48, 12.319], [3.275, 7.992, 12.966], [9.911, 8.463, 10.652], [1.029, 8.53, 10.388], [8.571, 9.499, 8.909], [10.389, 3.931, 8.757], [4.956, 7.772, 10.928], [7.896, 1.508, 9.895], [7.604, 4.128, 10.432], [1.7, 7.075, 10.604], [7.786, 0.762, 14.356], [9.216, 4.729, 6.114], [3.746, 9.859, 6.581], [6.428, 7.874, 8.442], [5.076, 3.48, 5.952], [2.205, 9.547, 6.04], [0.645, 10.102, 5.885], [0.906, 2.618, 6.215], [0.977, 9.071, 8.852], [0.717, 1.18, 5.413], [5.274, 3.207, 10.424], [3.995, 2.358, 6.481], [5.842, 6.102, 6.52], [2.51, 2.918, 6.089], [4.596, 0.791, 8.864], [4.439, 0.864, 10.49], [0.59, 2.769, 7.835], [10.373, 3.712, 5.538], [1.662, 9.473, 11.516], [10.183, 8.895, 5.189], [5.756, 7.174, 13.34], [5.968, 1.558, 12.538], [2.655, 4.272, 14.32], [9.773, 4.775, 22.988], [6.031, 6.27, 19.179], [7.799, 5.221, 19.165], [9.998, 9.076, 19.818], [1.024, 0.64, 23.281], [6.273, 8.549, 24.378], [2.769, 3.302, 24.381], [6.273, 10.022, 22.989], [4.522, 6.144, 21.187], [9.804, 2.234, 20.732], [6.272, 2.05, 22.796], [4.64, 0.978, 20.976], [4.993, 6.592, 16.297], [4.521, 2.005, 24.753], [1.022, 2.01, 24.754], [8.228, 3.476, 20.377], [6.413, 2.38, 20.624], [9.772, 3.304, 24.381], [2.774, 10.025, 22.995], [9.631, 7.289, 20.65], [6.269, 3.301, 24.38], [4.036, 8.698, 17.893], [1.023, 7.258, 24.754], [9.776, 8.553, 24.382], [6.189, 7.685, 20.659], [2.773, 2.053, 22.795], [8.261, 7.438, 18.895], [4.522, 0.638, 23.28], [4.52, 5.887, 23.274], [8.136, 10.02, 19.636], [6.276, 7.299, 22.791], [3.072, 3.521, 19.009], [8.018, 2.006, 24.752], [0.95, 10.37, 19.119], [6.23, 3.766, 18.887], [2.864, 2.235, 20.648], [8.023, 7.256, 24.747], [1.022, 5.892, 23.278], [4.754, 10.416, 19.107], [1.018, 4.452, 24.807], [8.046, 0.966, 21.213], [1.033, 0.912, 21.126], [7.485, 8.005, 15.671], [4.521, 4.447, 24.802], [1.261, 4.835, 19.078], [7.936, 8.672, 21.153], [9.778, 2.055, 22.797], [2.773, 8.551, 24.38], [0.976, 0.244, 17.198], [6.604, 1.063, 19.14], [1.745, 4.6, 11.826], [4.437, 8.722, 20.719], [8.021, 4.448, 24.803], [7.923, 6.092, 21.088], [9.775, 10.025, 22.994], [2.775, 0.871, 19.196], [4.645, 3.465, 21.004], [6.272, 4.772, 22.988], [2.842, 7.466, 20.659], [1.04, 4.18, 17.303], [4.524, 7.254, 24.747], [2.771, 7.302, 22.794], [9.783, 7.304, 22.794], [10.126, 7.611, 16.584], [8.021, 5.887, 23.276], [4.69, 0.875, 17.357], [2.769, 4.775, 22.992], [8.022, 0.637, 23.281], [4.525, 9.695, 24.805], [8.021, 9.697, 24.806], [1.025, 9.701, 24.811], [4.567, 4.857, 19.566], [0.99, 5.575, 15.393], [2.9, 6.084, 19.119], [9.871, 5.605, 19.303], [8.489, 7.698, 17.069], [2.418, 7.581, 15.919], [1.968, 8.738, 19.535], [9.634, 1.071, 19.153], [9.337, 6.033, 14.239], [10.305, 10.007, 15.332], [6.342, 9.123, 19.182], [2.583, 2.053, 16.904], [6.951, 5.619, 14.726], [8.422, 9.506, 17.503], [4.028, 8.007, 16.321], [6.741, 1.713, 16.745], [4.648, 9.207, 15.274], [6.368, 9.456, 13.49], [7.978, 5.858, 17.112], [1.016, 6.43, 21.125], [6.883, 3.2, 14.526], [0.974, 3.396, 20.485]]}, "structure_after_r2SCAN": {"cell_angstrom": [10.5, 10.5, 30.0], "elements": "Si Si Si O O Si O Si O O O O O Si O Si O Si O O O Si O O Si O O O O O Si Si Si O Si Si O Si O O O O Si O Si O O O O O Si Si O O O Si Si O O O Si O O Si O O O O O O O O O O Hf O Hf Hf Hf O O Hf O O O O O O Hf Hf O Hf Hf O O Hf Hf O O Hf Hf Hf O O O Hf O Hf O Hf Hf O O O O O Hf O O Hf O O O O O O O O O O Hf O O O O O Hf O O Hf O O O Hf Sr O O Tc O O O O Sr O Sr Sr O Tc Sr O Sr O O O O", "tags": "011111111000010101011101111100100011001111100111110000000001000010010111211122221121122112212122121221212111221211121122111121211211222121222221111111111111111111111", "positions_angstrom": [[6.223, 4.49, 6.558], [6.182, 4.281, 9.634], [8.449, 2.821, 10.693], [3.615, 2.869, 12.344], [8.605, 8.119, 12.702], [0.977, 5.673, 10.9], [0.855, 5.023, 9.423], [9.81, 6.973, 12.972], [10.062, 6.034, 11.638], [4.187, 0.811, 5.907], [7.568, 8.087, 6.009], [6.368, 3.982, 8.086], [7.666, 4.291, 5.81], [4.562, 7.113, 12.414], [9.73, 7.758, 7.49], [4.797, 2.191, 11.49], [4.166, 2.169, 8.102], [7.327, 2.272, 13.426], [9.373, 4.705, 7.744], [8.474, 2.57, 12.277], [1.844, 10.05, 14.032], [1.948, 8.902, 12.984], [4.89, 8.663, 6.362], [0.723, 7.774, 13.242], [8.386, 8.418, 11.102], [5.532, 5.728, 9.684], [7.579, 7.162, 10.524], [7.345, 9.728, 10.929], [3.679, 10.112, 8.201], [10.27, 10.38, 7.218], [7.418, 0.058, 9.442], [9.988, 9.17, 8.232], [6.169, 7.696, 6.818], [6.127, 0.39, 8.383], [6.083, 7.204, 9.891], [3.108, 4.374, 12.817], [9.416, 6.224, 5.461], [9.2, 7.764, 5.955], [9.88, 3.107, 10.052], [4.191, 5.522, 12.344], [3.288, 7.966, 12.972], [9.933, 8.535, 10.675], [1.048, 8.55, 10.38], [8.571, 9.499, 8.909], [10.389, 3.931, 8.757], [4.992, 7.81, 10.939], [7.879, 1.531, 9.873], [7.593, 4.157, 10.392], [1.701, 7.088, 10.553], [7.836, 1.009, 14.304], [9.216, 4.729, 6.114], [3.746, 9.859, 6.581], [6.428, 7.874, 8.442], [5.076, 3.48, 5.952], [2.205, 9.547, 6.04], [0.645, 10.102, 5.885], [0.906, 2.618, 6.215], [0.977, 9.071, 8.852], [0.717, 1.18, 5.413], [5.225, 3.274, 10.397], [3.995, 2.358, 6.481], [5.842, 6.102, 6.52], [2.51, 2.918, 6.089], [4.596, 0.791, 8.864], [4.455, 0.91, 10.492], [0.59, 2.769, 7.835], [10.373, 3.712, 5.538], [1.756, 9.499, 11.452], [10.183, 8.895, 5.189], [5.819, 7.31, 13.364], [5.995, 1.718, 12.512], [2.767, 4.386, 14.372], [10.144, 5.807, 22.815], [6.43, 7.219, 19.039], [8.175, 6.124, 19.046], [10.352, 10.015, 19.514], [1.395, 1.672, 23.108], [6.644, 9.58, 24.205], [3.14, 4.333, 24.208], [6.644, 11.054, 22.816], [4.892, 7.142, 21.01], [10.172, 3.206, 20.558], [6.644, 3.081, 22.623], [4.994, 1.956, 20.824], [5.062, 6.916, 16.47], [4.892, 3.037, 24.58], [1.394, 3.042, 24.581], [8.592, 4.434, 20.249], [6.741, 3.338, 20.443], [10.144, 4.335, 24.208], [3.145, 11.057, 22.822], [10.018, 8.265, 20.466], [6.641, 4.332, 24.207], [4.46, 9.35, 17.84], [1.394, 8.29, 24.581], [10.147, 9.584, 24.21], [6.581, 8.644, 20.497], [3.144, 3.084, 22.622], [8.662, 8.329, 18.664], [4.894, 1.67, 23.107], [4.892, 6.918, 23.101], [8.503, 11.001, 19.481], [6.647, 8.33, 22.618], [3.444, 4.498, 18.839], [8.39, 3.037, 24.579], [1.322, 11.364, 18.94], [6.583, 4.711, 18.786], [3.234, 3.226, 20.476], [8.395, 8.287, 24.574], [1.393, 6.923, 23.105], [5.07, 11.28, 18.993], [1.39, 5.484, 24.634], [8.416, 1.933, 21.028], [1.382, 1.896, 20.937], [7.422, 8.588, 15.622], [4.892, 5.478, 24.629], [1.624, 5.782, 18.929], [8.347, 9.646, 20.955], [10.15, 3.086, 22.624], [3.145, 9.582, 24.208], [1.362, 1.195, 17.016], [6.898, 1.987, 18.979], [1.79, 4.727, 11.905], [4.832, 9.699, 20.552], [8.392, 5.479, 24.63], [8.306, 7.097, 20.927], [10.146, 11.056, 22.821], [3.154, 1.862, 19.024], [4.987, 4.451, 20.848], [6.643, 5.804, 22.816], [3.217, 8.443, 20.491], [1.301, 4.964, 17.248], [4.895, 8.285, 24.574], [3.143, 8.334, 22.621], [10.155, 8.336, 22.622], [10.191, 8.39, 16.097], [8.393, 6.919, 23.103], [5.0, 1.495, 17.149], [3.141, 5.806, 22.819], [8.394, 1.668, 23.108], [4.896, 10.727, 24.632], [8.392, 10.728, 24.633], [1.396, 10.732, 24.638], [4.935, 5.833, 19.395], [1.2, 6.096, 15.245], [3.257, 7.056, 18.958], [10.245, 6.546, 19.179], [8.651, 8.502, 16.853], [2.509, 8.02, 16.262], [2.38, 9.772, 19.403], [9.979, 2.037, 18.961], [9.434, 6.104, 14.227], [10.596, 10.815, 15.293], [6.749, 10.056, 19.0], [3.014, 2.979, 16.705], [7.074, 5.932, 14.868], [8.69, 10.33, 17.163], [4.171, 8.4, 16.446], [7.126, 2.046, 16.528], [4.639, 9.387, 15.14], [6.451, 9.641, 13.488], [8.32, 6.614, 16.994], [1.394, 7.446, 20.952], [6.967, 3.485, 14.406], [1.343, 4.379, 20.352]]}, "run_times": ["melt and quench of 2 cells with the learned potential PET-MAD, 64 runs (165 atoms): 2,570 to 5,866 s each on 4 vCPUs (AMD EPYC, Intel Xeon).", "r²SCAN relaxation, 127 runs (165 atoms): 171 to 1,228 s each on 16 vCPUs (AMD EPYC, Intel Xeon).", "HSE06 single point, 4 runs (165 atoms): 699 to 2,235 s each on 16 vCPUs (AMD EPYC, Intel Xeon)."]}